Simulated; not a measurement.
{"series": "Wet etching by water, with 6 further water molecules: Si(OSiH₃)–OSiH₃, with OH or F on the centre", "what_changes": "the number of F groups on the centre", "about": "These values are gathered from the members' own records, and the series may have further members that aren't given here. A pair of members is compared in the methods that have both. The methods disagree on it if two put it in opposite orders, each by more than any stated margin, and it's otherwise too close to tell if one is within that margin. Signs are counted likewise. A percentage is null where the mean size is within the margin. Agreement between methods doesn't show that they're right.", "quantities": [{"quantity": "the free-energy barrier at 25 °C, in kJ/mol, as the largest rise from the separate reactants, their complex or an intermediate", "methods_and_checks": ["Each cluster is a free molecule, whose name gives the bond that breaks after a dash, or as atoms 1 and 2 of its SMILES, and one step's rate isn't a film's etch rate. The functionals' values are def2-TZVPD single points by PySCF 2.15.1, in SMD water unless another continuum is named, on B3LYP-D4's structures, which a learned potential proposed, and with B3LYP-D4's vibrations. Any CCSD(T) is Psi4 1.11's DLPNO, with MP2's correction to the basis limit and ωB97M-V's solvation. The separate reactants are the cluster alone, and the etchant with its waters, each at 1 mol/L but for water, which is pure. Every method's barrier is along the path whose top is the lowest found by ωB97M-V, though it may start from a minimum beside that path, and every method's highest free energy is on that same path, which needn't be the lowest by the other methods. These calculations missed their check against measurements. ωB97M-V's barriers are 13 kJ/mol (17%) off on average for molecules in water, and order 49 of 53 clearly different pairs rightly, but its differences are about as far off as the measured ones are large. Against films' etch rates it's 27 kJ/mol (30%) off for Si, Ge and their compounds, and 44 (54%) too low for metals' oxides. It orders only 24 of 35 clear pairs of films rightly, and wrongly makes nitride faster than silica in dilute HF, and Ge slower than Si in H₂O₂."], "members": [{"member": "Si(OSiH₃)(OH)₂–OSiH₃", "note": "Associative.", "ωB97M-V": 76.8, "PBE0-D3(BJ)": 73.4, "r²SCAN-D4": 66.5, "LC-ωPBE-D3(BJ)": 74.3, "ωB97M-V in C-PCM": 81.6}, {"member": "Si(OSiH₃)F₂–OSiH₃", "note": "Associative.", "ωB97M-V": 43.3, "PBE0-D3(BJ)": 45.1, "r²SCAN-D4": 39.1, "LC-ωPBE-D3(BJ)": 45.3, "ωB97M-V in C-PCM": 48.3}], "agreement": {"margin": 4.0, "all methods": {"on_each_member's_sign": {"agree": 2, "disagree": 0}, "on_each_pair's_order": {"agree": 1, "disagree": 0}}, "PBE0-D3(BJ) against ωB97M-V": {"on_each_member's_sign": {"agree": 2, "disagree": 0}, "on_each_pair's_order": {"agree": 1, "disagree": 0}, "mean_difference": -0.8, "mean_absolute_difference_as_percent_of_the_mean_size": 4.3, "mean_absolute_difference_in_changes_between_members_as_percent_of_their_mean_size": 15.5}, "r²SCAN-D4 against ωB97M-V": {"on_each_member's_sign": {"agree": 2, "disagree": 0}, "on_each_pair's_order": {"agree": 1, "disagree": 0}, "mean_difference": -7.25, "mean_absolute_difference_as_percent_of_the_mean_size": 12.1, "mean_absolute_difference_in_changes_between_members_as_percent_of_their_mean_size": 18.2}, "LC-ωPBE-D3(BJ) against ωB97M-V": {"on_each_member's_sign": {"agree": 2, "disagree": 0}, "on_each_pair's_order": {"agree": 1, "disagree": 0}, "mean_difference": -0.25, "mean_absolute_difference_as_percent_of_the_mean_size": 3.7, "mean_absolute_difference_in_changes_between_members_as_percent_of_their_mean_size": 13.4}, "ωB97M-V in C-PCM against ωB97M-V": {"on_each_member's_sign": {"agree": 2, "disagree": 0}, "on_each_pair's_order": {"agree": 1, "disagree": 0}, "mean_difference": 4.9, "mean_absolute_difference_as_percent_of_the_mean_size": 8.2, "mean_absolute_difference_in_changes_between_members_as_percent_of_their_mean_size": 0.6}}}, {"quantity": "the path's highest free energy above the separate reactants at 25 °C, in kJ/mol", "methods_and_checks": ["Each cluster is a free molecule, whose name gives the bond that breaks after a dash, or as atoms 1 and 2 of its SMILES, and one step's rate isn't a film's etch rate. The functionals' values are def2-TZVPD single points by PySCF 2.15.1, in SMD water unless another continuum is named, on B3LYP-D4's structures, which a learned potential proposed, and with B3LYP-D4's vibrations. Any CCSD(T) is Psi4 1.11's DLPNO, with MP2's correction to the basis limit and ωB97M-V's solvation. The separate reactants are the cluster alone, and the etchant with its waters, each at 1 mol/L but for water, which is pure. Every method's barrier is along the path whose top is the lowest found by ωB97M-V, though it may start from a minimum beside that path, and every method's highest free energy is on that same path, which needn't be the lowest by the other methods. These calculations missed their check against measurements. ωB97M-V's barriers are 13 kJ/mol (17%) off on average for molecules in water, and order 49 of 53 clearly different pairs rightly, but its differences are about as far off as the measured ones are large. Against films' etch rates it's 27 kJ/mol (30%) off for Si, Ge and their compounds, and 44 (54%) too low for metals' oxides. It orders only 24 of 35 clear pairs of films rightly, and wrongly makes nitride faster than silica in dilute HF, and Ge slower than Si in H₂O₂."], "members": [{"member": "Si(OSiH₃)(OH)₂–OSiH₃", "ωB97M-V": 76.8, "PBE0-D3(BJ)": 73.4, "r²SCAN-D4": 66.5, "LC-ωPBE-D3(BJ)": 74.3, "ωB97M-V in C-PCM": 81.6}, {"member": "Si(OSiH₃)F₂–OSiH₃", "ωB97M-V": 43.3, "PBE0-D3(BJ)": 45.1, "r²SCAN-D4": 39.1, "LC-ωPBE-D3(BJ)": 45.3, "ωB97M-V in C-PCM": 48.3}], "agreement": {"margin": 4.0, "all methods": {"on_each_member's_sign": {"agree": 2, "disagree": 0}, "on_each_pair's_order": {"agree": 1, "disagree": 0}}, "PBE0-D3(BJ) against ωB97M-V": {"on_each_member's_sign": {"agree": 2, "disagree": 0}, "on_each_pair's_order": {"agree": 1, "disagree": 0}, "mean_difference": -0.8, "mean_absolute_difference_as_percent_of_the_mean_size": 4.3, "mean_absolute_difference_in_changes_between_members_as_percent_of_their_mean_size": 15.5}, "r²SCAN-D4 against ωB97M-V": {"on_each_member's_sign": {"agree": 2, "disagree": 0}, "on_each_pair's_order": {"agree": 1, "disagree": 0}, "mean_difference": -7.25, "mean_absolute_difference_as_percent_of_the_mean_size": 12.1, "mean_absolute_difference_in_changes_between_members_as_percent_of_their_mean_size": 18.2}, "LC-ωPBE-D3(BJ) against ωB97M-V": {"on_each_member's_sign": {"agree": 2, "disagree": 0}, "on_each_pair's_order": {"agree": 1, "disagree": 0}, "mean_difference": -0.25, "mean_absolute_difference_as_percent_of_the_mean_size": 3.7, "mean_absolute_difference_in_changes_between_members_as_percent_of_their_mean_size": 13.4}, "ωB97M-V in C-PCM against ωB97M-V": {"on_each_member's_sign": {"agree": 2, "disagree": 0}, "on_each_pair's_order": {"agree": 1, "disagree": 0}, "mean_difference": 4.9, "mean_absolute_difference_as_percent_of_the_mean_size": 8.2, "mean_absolute_difference_in_changes_between_members_as_percent_of_their_mean_size": 0.6}}}, {"quantity": "the free energy of the whole reaction with the neutral reagent, between separate molecules with no explicit water at 25 °C, in kJ/mol", "methods_and_checks": ["Each cluster is a free molecule, whose name gives the bond that breaks after a dash, or as atoms 1 and 2 of its SMILES, and one step's rate isn't a film's etch rate. The functionals' values are def2-TZVPD single points by PySCF 2.15.1, in SMD water unless another continuum is named, on B3LYP-D4's structures, which a learned potential proposed, and with B3LYP-D4's vibrations. Any CCSD(T) is Psi4 1.11's DLPNO, with MP2's correction to the basis limit and ωB97M-V's solvation. The separate reactants are the cluster alone, and the etchant with its waters, each at 1 mol/L but for water, which is pure.", "Against eight measured equilibria, ωB97M-V's net reactions are 28 kJ/mol (109%) too favourable for the four in which HF replaces a borate's OH, and 6 (47%) off on average for the rest."], "members": [{"member": "Si(OSiH₃)(OH)₂–OSiH₃", "ωB97M-V": 6.2, "PBE0-D3(BJ)": 7.0, "r²SCAN-D4": 5.2, "LC-ωPBE-D3(BJ)": 8.9, "CCSD(T)": 8.4, "ωB97M-V in C-PCM": 6.6}, {"member": "Si(OSiH₃)F₂–OSiH₃", "ωB97M-V": 6.5, "PBE0-D3(BJ)": 7.6, "r²SCAN-D4": 5.5, "LC-ωPBE-D3(BJ)": 9.4, "CCSD(T)": 9.1, "ωB97M-V in C-PCM": 7.0}], "agreement": {"margin": 4.0, "all methods": {"on_each_member's_sign": {"agree": 2, "disagree": 0}, "on_each_pair's_order": {"agree": 0, "disagree": 0, "too_close_to_tell": 1}}, "PBE0-D3(BJ) against ωB97M-V": {"on_each_member's_sign": {"agree": 2, "disagree": 0}, "on_each_pair's_order": {"agree": 0, "disagree": 0, "too_close_to_tell": 1}, "mean_difference": 0.95, "mean_absolute_difference_as_percent_of_the_mean_size": 15.0, "mean_absolute_difference_in_changes_between_members_as_percent_of_their_mean_size": null}, "r²SCAN-D4 against ωB97M-V": {"on_each_member's_sign": {"agree": 2, "disagree": 0}, "on_each_pair's_order": {"agree": 0, "disagree": 0, "too_close_to_tell": 1}, "mean_difference": -1.0, "mean_absolute_difference_as_percent_of_the_mean_size": 15.7, "mean_absolute_difference_in_changes_between_members_as_percent_of_their_mean_size": null}, "LC-ωPBE-D3(BJ) against ωB97M-V": {"on_each_member's_sign": {"agree": 2, "disagree": 0}, "on_each_pair's_order": {"agree": 0, "disagree": 0, "too_close_to_tell": 1}, "mean_difference": 2.8, "mean_absolute_difference_as_percent_of_the_mean_size": 44.1, "mean_absolute_difference_in_changes_between_members_as_percent_of_their_mean_size": null}, "CCSD(T) against ωB97M-V": {"on_each_member's_sign": {"agree": 2, "disagree": 0}, "on_each_pair's_order": {"agree": 0, "disagree": 0, "too_close_to_tell": 1}, "mean_difference": 2.4, "mean_absolute_difference_as_percent_of_the_mean_size": 37.8, "mean_absolute_difference_in_changes_between_members_as_percent_of_their_mean_size": null}, "ωB97M-V in C-PCM against ωB97M-V": {"on_each_member's_sign": {"agree": 2, "disagree": 0}, "on_each_pair's_order": {"agree": 0, "disagree": 0, "too_close_to_tell": 1}, "mean_difference": 0.45, "mean_absolute_difference_as_percent_of_the_mean_size": 7.1, "mean_absolute_difference_in_changes_between_members_as_percent_of_their_mean_size": null}}}]}